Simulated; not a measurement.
{"formula": "Sr2Ca6IrPd", "space_group": "Fm-3m", "property": "plasma frequency and Fermi velocity", "method": {"name": "r²SCAN", "program": "The DFT code and BoltzTraP2 26.3.1", "known_error": "In our tests on 28 metals, its plasma frequencies missed the measured ones by 13% in the median and were mostly too high, most of all in the magnets Fe and FeSn, at 1.7 and 2.6 times the measured."}, "notes": ["BoltzTraP2 interpolated the bands from 364 irreducible k-points. The sums over the Fermi surface are at 300 K, without spin–orbit coupling. The plasma frequency is Drude's, unscreened. All electrons are taken to have one mean free path λ, which isn't calculated. Correlations that make electrons heavier are left out.", "The remaining notes are on the crystal's structure and ground state.", "r²SCAN can give a metal moments that are too large, or that the real one lacks, and can choose the wrong order."], "caution": "Some of these results are doubtful; see the notes after them.", "values": {"plasma_frequency_eV": 3.27, "rms_fermi_velocity_1e5_m_per_s": 4.76, "resistivity_times_mean_free_path_1e-16_ohm_m2": 22.8}, "structure": {"cell": {"a": 11.403}, "sites": [["Sr", "8c", 0.25, 0.25, 0.25], ["Ca", "24e", 0.2452, 0, 0], ["Ir", "4a", 0, 0, 0], ["Pd", "4b", 0.5, 0.5, 0.5]], "relaxed_in": "r²SCAN", "starting_structure": "a calculated one from the Alexandria database"}, "ground_state": {"method": "r²SCAN", "program": "dft", "energy_above_hull_meV_per_atom": 41, "magnetic_order": "ferromagnetic"}, "notes_on_the_results": {"notes": ["Those differ slightly, which adds to the error of any difference between the runs, and can by itself fail a check.", "The runs for these bands lost most of the state's weak moments, so the figures are nearly those without them, and no spin polarisation of the current is given.", "On their own k-mesh, these sums have 0.67 states per eV and atom at the Fermi level.", "The remaining notes are on the crystal's structure and ground state.", "A run for the bands lost most of the crystal's weak moments, so its density of states at the Fermi level is nearly that without them, and no spin polarisation is given."]}, "run_times": {"this_property": ["r²SCAN single point with band energies, 18 runs (10 atoms, 6×6×6 k-mesh, spin-polarised): from 14 s (bands at 16 k-points) to 63 s (bands at 320 k-points) on 16 vCPUs (AMD EPYC), summing to 10 min.", "r²SCAN single point with band energies, 13 runs (10 atoms, 6×6×6 k-mesh, spin-polarised): from 27 s (bands at 29 k-points) to 2.0 min (bands at 145 k-points) on 16 vCPUs (AMD EPYC), summing to 15 min.", "r²SCAN single point with band energies, 5 runs (10 atoms, 6×6×6 k-mesh, spin-polarised): from 68 s (bands at 320 k-points) to 86 s (bands at 364 k-points) on 32 vCPUs (AMD EPYC), summing to 6.6 min.", "BoltzTraP2, band interpolation and Boltzmann transport, 5 runs (10 atoms, 10 bands): from 5 s (16 irreducible k-points) to 9 s (364 irreducible k-points) on 4 vCPUs (AMD EPYC), summing to 30 s.", "Together these used 10 vCPU-hours."]}}